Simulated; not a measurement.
{"formula": "KMnVBr6", "space_group": "C2/c", "property": "relaxed structure and formation energy", "method": {"name": "r²SCAN+U+rVV10 (U = 1.7 eV on Mn and 1 eV on V)", "program": "dft", "known_error": "On oxides and halides with a U in our tests, it missed measured formation enthalpies by 0.03 eV per atom and volumes by 2% on average. Its competing phases and elements may have used any of our builds. Put on one zero, their energies agreed within 0.13 meV per atom in nine of ten, but about one magnetic run in fifty ended in another state."}, "notes": ["A learned potential took the relaxation's first steps, and DFT finished it. No distortion of lower symmetry was looked for, except any that an order of spins or orbitals brings, so the crystal may be unstable against one.", "The hull is built from a list of measured and predicted phases of these elements, in the same method. Most of those were relaxed by a learned potential and then loosely by DFT, which in a few left the potential's cell as it was.", "The energies of the metals with a U, and of O₂, F₂ and Cl₂, each have a shift that is fitted to measured formation enthalpies.", "A label such as Br1 counts that element's sites, in the structure's order.", "The formation energy is relative to bcc K, Mn's fitted energy, V's fitted energy and solid Br₂.", "Our list of phases has no other structure of this formula, so none was compared.", "In our tests on five chlorides and bromides, the gap in r²SCAN with a U was up to 1.5 eV too narrow.", "r²SCAN+U+rVV10 can choose the wrong magnetic order, or give one to a crystal that really has none.", "With a U, an order of the d orbitals can distort a crystal far more than it really does."], "caution": "Some of these results are doubtful; see the notes after them.", "values": {"formation_energy_eV_per_atom": -1.309, "energy_above_hull_meV_per_atom": 30, "band_gap_eV": 1.17, "gap_is_direct": false, "least_direct_gap_eV": 1.22, "density_g_per_cm3": 3.73, "volume_Å3_per_atom": 30.91, "magnetic_order": "ferromagnetic", "kind_of_order_is_decided_in_this_method": false, "net_moment_μB_per_formula_unit": 7.0, "dimensions_of_bonding": 3, "is_polar": false, "nearest_neighbours_Å": {"V–Br": 2.54, "Mn–Br": 2.67, "K–Br": 3.21}, "neighbours": {"K": "6 Br (4 at 3.21 and 2 at 3.22 Å) [KBr₆ octahedron, angles 85 to 95°]", "Mn": "6 Br (2 at 2.67, 2 at 2.68 and 2 at 2.69 Å) [MnBr₆ octahedron, angles 80 to 98°]", "V": "6 Br (2 at 2.54, 2 at 2.56 and 2 at 2.57 Å) [VBr₆ octahedron, angles 85 to 97°]", "Br1": "1 V at 2.56 Å, 1 Mn at 2.68 Å (V–Br–Mn 97°) and 1 K at 3.21 Å", "Br2": "1 V at 2.54 Å, 1 Mn at 2.69 Å (V–Br–Mn 97°) and 1 K at 3.22 Å", "Br3": "1 V at 2.57 Å, 1 Mn at 2.67 Å (V–Br–Mn 97°) and 1 K at 3.21 Å"}, "shortest_distances_of_other_pairs_Å": {"Mn–V": 3.91}, "lowest_mixture_of_other_formulas": [{"formula": "KMnBr3", "space_group": "Pnma", "share_of_atoms": 0.556, "formation_energy_eV_per_atom": -1.572, "structure_is_from": "the Materials Project"}, {"formula": "VBr3", "space_group": "P-1", "share_of_atoms": 0.444, "formation_energy_eV_per_atom": -1.048, "structure_is_by_analogy": true}], "energy_above_that_mixture_meV_per_atom": 30}, "structure": {"cell": {"a": 6.787, "b": 11.765, "c": 13.936, "beta": 90.49}, "sites": [["K", "4a", 0, 0, 0], ["Mn", "4e", 0, 0.3333, 0.25], ["V", "4e", 0, 0.668, 0.25], ["Br", "8f", 0.1247, 0.4931, 0.8586], ["Br", "8f", 0.1752, 0.1891, 0.8576], ["Br", "8f", 0.1948, 0.181, 0.3569]], "relaxed_in": "r²SCAN+U+rVV10 (U = 1.7 eV on Mn and 1 eV on V)", "before_relaxation": {"source": "a calculated one from the Alexandria database", "space_group": "P-31c", "cell": {"a": 6.823, "c": 14.725}, "sites": [["K", "2b", 0, 0, 0], ["Mn", "2c", "1/3", "2/3", 0.25], ["V", "2d", "2/3", "1/3", 0.25], ["Br", "12i", 0.0122, 0.3761, 0.6493]]}}, "notes_on_the_results": {"notes": ["The crystal's relaxation began in space group P-31c with 18 atoms in the primitive cell, and didn't keep that symmetry.", "Through its 6 Br, Mn shares edges with 3 V. Through its 6 Br, V shares edges with 3 Mn. That count leaves out K.", "The magnetic order is undecided, since the lowest states are too close to rank with confidence.", "Occupations of the d shells' natural orbitals, out of 1 for each spin, with U = 1.7 eV on Mn and 1 eV on V: Mn, majority 1.00 × 5 and minority 0.10 × 2, 0.02 × 3; V, majority 0.99 × 2, 0.32, 0.30, 0.14 and minority 0.24, 0.23, 0.08, 0.06 × 2.", "The electrons with a U may settle in several states, and this is the lowest that a search found in this cell. The orbitals with a U have less symmetry than the starting structure, and the atoms were free to follow.", "The band gap is indirect, from Γ to the zone-boundary point k = (0, 1, 0). Both edges of the gap belong to the majority spin. The least direct gap within one spin lies at a point near k = (0.07, 1, 0.33). Here k is in the reciprocal axes of the conventional cell."]}, "run_times": {"relaxation_and_ground_state": ["The learned potential PET-OMat, first guess at the structure, which DFT may not use (18 atoms): 10 s on 4 vCPUs (AMD EPYC).", "r²SCAN+U+rVV10 single point (18 atoms, 32 k-points, spin-polarised): 19 s on 16 vCPUs (AMD EPYC).", "r²SCAN+U+rVV10 search for the lowest filling of the orbitals, 3 runs (18 atoms, 9 k-points, spin-polarised, light settings): 75 s to 13 min each on 4 vCPUs (Intel Xeon), summing to 26 min.", "r²SCAN+U+rVV10 single point, 29 runs (spin-polarised): from 6 s (18 atoms, 16 k-points, light settings) to 53 s (18 atoms, 32 k-points) on 16 vCPUs, summing to 10 min.", "r²SCAN+U+rVV10 single point, 2 runs (18 atoms, 12 k-points, spin-polarised, light settings): 33 to 37 s each on 4 vCPUs (Intel Xeon).", "r²SCAN+U+rVV10 relaxation, 5 runs (18 atoms, spin-polarised): from 26 s to 48 s (both of those: 75 k-points, 2 steps) on 16 vCPUs, summing to 3.0 min.", "r²SCAN+U+rVV10 single point with band energies, 3 runs (18 atoms, 75 k-points, spin-polarised): from 32 s (bands at 10 k-points) to 53 s (bands at 57 k-points) on 16 vCPUs (Intel Xeon), summing to 2.0 min.", "Together these used 6.0 vCPU-hours."]}}